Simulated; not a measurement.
{"formula": "La2ScMg3", "space_group": "P4/mmm", "property": "electric field gradients and quadrupole couplings", "method": {"name": "r²SCAN", "program": "dft", "known_error": "In our tests on 74 crystals, none a known magnet or with a U, 83 quadrupole couplings lay typically 10% from the measured ones, but small ones can be far off, and in four salts with nearly degenerate d orbitals Fe's Mössbauer splittings were mostly 1.6 to 3 times too large."}, "notes": ["The gradients are for atoms at rest. Vzz is the tensor's principal value of largest size. A coupling is the size of eQVzz/h, for the isotope's tabulated quadrupole moment Q (Stone, IAEA, INDC(NDS)-0833, 2021). A site's number counts its element's sites in the structure's order.", "The gradients are those of the magnetic state, whose order, uneven filling of the orbitals or slight distortion can give a site a gradient or an asymmetry that the structure's symmetry forbids. Where it makes a site's atoms differ, the largest is given. An NQR line leaves out the hyperfine field of that order, which would split it."], "caution": "Some of these results are doubtful; see the notes after them.", "values": {"sites": {"La": {"Vzz_1e21_V_per_m2": -10.5, "asymmetry": 0.0, "isotope": "139La", "quadrupole_coupling_size_MHz": 52.1, "highest_NQR_line_MHz": 11.2}, "Sc": {"Vzz_1e21_V_per_m2": 1.19, "asymmetry": 0.0, "Vzz_axis": "along c", "isotope": "45Sc", "quadrupole_coupling_size_MHz": 6.31, "highest_NQR_line_MHz": 1.35}, "Mg1": {"Vzz_1e21_V_per_m2": -0.54, "asymmetry": 0.0, "isotope": "25Mg", "quadrupole_coupling_size_MHz": 2.62, "highest_NQR_line_MHz": 0.786}, "Mg2": {"Vzz_1e21_V_per_m2": -0.29, "asymmetry": 0.0, "isotope": "25Mg", "quadrupole_coupling_size_MHz": 1.41, "highest_NQR_line_MHz": 0.422}}}, "structure": {"cell": {"a": 3.671, "c": 12.726}, "sites": [["La", "2g", 0, 0, 0.3166], ["Sc", "1a", 0, 0, 0], ["Mg", "1d", 0.5, 0.5, 0.5], ["Mg", "2h", 0.5, 0.5, 0.1357]], "relaxed_in": "r²SCAN", "starting_structure": "a calculated one from the Alexandria database"}, "ground_state": {"method": "r²SCAN", "program": "dft", "energy_above_hull_meV_per_atom": 45, "magnetic_order": "antiferromagnetic", "kind_of_order_is_decided_in_this_method": false}, "notes_on_the_results": {"notes": ["At La, Mg1 and Mg2, a coarser mesh of k-points may change the gradient by up to a quarter, or by 0.04 × 10²¹ V/m² where it is small.", "The remaining notes are on the crystal's structure and ground state.", "The magnetic order is undecided, since the lowest states are too close to rank with confidence. DFT often gives a metal weak moments that the real one lacks, so this one's may not be real."]}, "run_times": {"this_property": ["r²SCAN single point with electric field gradients, 2 runs (12 atoms, spin-polarised): 28 s (256 k-points) and 32 s (576 k-points) on 16 vCPUs (AMD EPYC)."]}}